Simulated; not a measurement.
{"formula": "Gd2Ge2O7", "space_group": "P1", "property": "Mössbauer parameters", "of": {"nucleus": "155Gd"}, "method": {"name": "r²SCAN", "program": "dft", "known_error": "In our tests its isomer shifts missed 17 measured ones by 0.02 mm/s on average, of a range of 0.7."}, "notes": ["The parameters are for atoms at rest. Velocities are for the γ ray of 86.5 keV. The coupling is eQVzz, for the ground level's tabulated quadrupole moment Q of +1270 mb (Stone, IAEA, INDC(NDS)-0833, 2021). A site's number counts its element's sites in the structure's order.", "The isomer shift is against a source in SmPd₃, from the density at the nucleus by a straight line that is fitted to the measured shifts of 17 sites. Thirteen of those sites are in closely related silicides, and none is in an oxide. In our tests on three metals, Vzz was 0.4 to 1.6 times the measured one.", "Spin–orbit coupling is left out, which can move the gradients at and beside Gd. In our tests it moved some heavy elements' by next to nothing, and Bi's in Bi₂Se₃ by over half.", "The gradients are those of the magnetic state, whose order, uneven filling of the orbitals or slight distortion can give a site a gradient or an asymmetry that the structure's symmetry forbids.", "Where the asymmetry is near 1, the signs and Vzz's axis say little.", "The remaining notes are on the crystal's structure and ground state.", "A crystal with this formula and space group has been made, but this one began from another, predicted structure, and needn't have the same arrangement of atoms.", "The gap in r²SCAN is typically 20 to 30% too narrow, by our tests.", "r²SCAN can choose the wrong magnetic order, or give one to a crystal that really has none."], "caution": "The crystal's structure or ground state is in some doubt; see the notes after the results.", "values": {"sites": {"Gd1": {"isomer_shift_mm_per_s": 0.55, "quadrupole_coupling_mm_per_s": -8.55, "Vzz_1e21_V_per_m2": -19.4, "asymmetry": 0.92, "Vzz_axis": "towards a neighbouring O"}, "Gd2": {"isomer_shift_mm_per_s": 0.56, "quadrupole_coupling_mm_per_s": -7.73, "Vzz_1e21_V_per_m2": -17.6, "asymmetry": 0.48, "Vzz_axis": "at 13° to its shortest bond (to O)"}, "Gd3": {"isomer_shift_mm_per_s": 0.58, "quadrupole_coupling_mm_per_s": 10.14, "Vzz_1e21_V_per_m2": 23.0, "asymmetry": 0.84, "Vzz_axis": "at 85° to its shortest bond (to O)"}, "Gd4": {"isomer_shift_mm_per_s": 0.58, "quadrupole_coupling_mm_per_s": -7.54, "Vzz_1e21_V_per_m2": -17.1, "asymmetry": 0.81, "Vzz_axis": "at 59° to its shortest bond (to O)"}}, "mean_isomer_shift_mm_per_s": 0.57}, "structure": {"cell": {"a": 6.749, "b": 6.846, "c": 6.899, "alpha": 64.54, "beta": 86.8, "gamma": 87.49}, "sites": [["Gd", "1a", 0, 0, 0], ["Gd", "1a", 0.0619, 0.5107, 0.4908], ["Gd", "1a", 0.3028, 0.9784, 0.4982], ["Gd", "1a", 0.5803, 0.4293, 0.8476], ["Ge", "1a", 0.1137, 0.4714, 0.9784], ["Ge", "1a", 0.4708, 0.8707, 0.0381], ["Ge", "1a", 0.5661, 0.4263, 0.353], ["Ge", "1a", 0.8062, 0.9903, 0.5044], ["O", "1a", 0.0229, 0.6132, 0.1231], ["O", "1a", 0.2539, 0.6055, 0.7328], ["O", "1a", 0.2586, 0.2361, 0.1087], ["O", "1a", 0.2902, 0.9591, 0.8509], ["O", "1a", 0.3412, 0.3245, 0.4805], ["O", "1a", 0.3596, 0.7835, 0.2957], ["O", "1a", 0.5656, 0.6052, 0.0761], ["O", "1a", 0.62, 0.8194, 0.6553], ["O", "1a", 0.6606, 0.054, 0.9663], ["O", "1a", 0.6686, 0.2043, 0.3033], ["O", "1a", 0.7151, 0.4824, 0.5148], ["O", "1a", 0.9253, 0.3816, 0.8667], ["O", "1a", 0.9734, 0.8768, 0.373], ["O", "1a", 0.978, 0.0956, 0.6153]], "relaxed_in": "r²SCAN", "starting_structure": "a calculated one from the Open Quantum Materials Database"}, "ground_state": {"method": "r²SCAN", "program": "dft", "energy_above_hull_meV_per_atom": 15, "magnetic_order": "ferrimagnetic", "kind_of_order_is_decided_in_this_method": false}, "notes_on_the_results": {"notes": ["No hyperfine field is given, since in our tests at Eu and Gd its contact part was 3 to 8 times the whole measured field.", "The remaining notes are on the crystal's structure and ground state.", "The crystal lies 15 meV per atom above another structure of this formula, one from OQMD in space group P4_12_12.", "The magnetic order is undecided, since the lowest states are too close to rank with confidence. Its opposed Gd moments are equal, as in an antiferromagnet, and it counts as ferrimagnetic only because no symmetry relates their sites."]}, "run_times": {"this_property": ["r²SCAN single point with electric field gradients (22 atoms, 180 k-points, spin-polarised): 2.6 min on 16 vCPUs (AMD EPYC)."]}}